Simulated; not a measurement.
{"material": "amorphous Hf₀.₈Ba₀.₂O₁.₈ on InP", "family": "amorphous insulators on silicon, germanium and other cubic channels", "design": {"channel": "InP", "host": "Hf", "guest": "Ba", "share": 0.2, "nitrogen": 0}, "what": "one periodic stack of amorphous Hf₀.₈Ba₀.₂O₁.₈ and InP(001), with two interfaces", "formula": "Ba10Hf40In48O102P40", "method": "A stack is periodic, with two abrupt interfaces on InP(001), and has no native oxide, interlayer, hydrogen or fixed charge. Both of the channel's faces end in In. The insulator has just enough extra anions to take the electrons of the faces' cut bonds. The insulator was melted and quenched between the faces by the learned potential PET-MAD, with every mass set to 25 u, under restraints that keep the channel whole, its back bonds free of anions, the anions apart and the film unpolarised. Then r²SCAN relaxed it for up to about eight steps at one k-point, with the channel's inner planes held, and lined up the two sides by the potentials at their atoms. The insulator's edges are medians over 6 cells of the glass alone, which PET-MAD quenched and r²SCAN relaxed. They are from PBE0 with 1/ε∞ of exact exchange, in one snapshot of PET-MAD's zero-point and 300 K vibrations. The channel's edges are HSE06's at r²SCAN's lattice, with the valence edge raised as spin–orbit coupling raises r²SCAN's. The code is our DFT code, but for the channel's lattice and spin–orbit shift and the glass's ε∞, which are VASP's.", "check_against_measurements": {"summary": "This method failed its check, against internal photoemission from one group on 12 channels and photoemission from seven groups on silicon. Between channels, a change in the insulator's conduction edge over the channel's valence edge was 0.68 eV off (root mean square), where 0.5 was allowed and predicting no change gives 0.70. A change of insulator was 0.69 eV off for electrons, against 0.64, and 0.87 for holes, against 0.92. Without silica, both were about twice as far off as predicting no change. Against internal photoemission, the conduction edges of insulators other than silica lay 0.5 eV too low on silicon, on average, and 0.5 eV too high on germanium. Barriers for holes were 0.7 eV too high on average, and Al₂O₃'s and HfO₂'s on silicon 0.9 to 2.3 eV too high. Nine of the alloy channels weren't compared, SiGe among them. The channel's gap, which the barrier for electrons subtracts, is unchecked, as are the density, the permittivity and the bonds.", "properties": {}}, "caveats": ["The potential feels no long-range field, and it sets where the ions near the interface end up, and so the interface's dipole. Melting eight pairs again in r²SCAN moved their mean barriers by up to 0.7 eV, and the standard errors leave that out.", "A stack has a gap if r²SCAN gives it over 0.3 eV at its one k-point. The others are averaged in, and the mean is unsound if they are the majority.", "By our own rule, a cell is partly crystallised if its cations' strongest Bragg peak is over half a perfect crystal's. Glassy ones have 0.15 to 0.4 of it, and some lie between.", "The hybrid's gaps of these glasses can miss those of real films by about 2 eV either way. Silica's is 9.9 eV against a measured 8.9 (Afanas'ev and Stesmans, 2000)."], "this_stack": {"electron_barrier_ev": 2.563, "hole_barrier_ev": 2.263, "r2scan_gap_at_one_k_point_ev": 1.892}, "mean_of_all_stacks": {"electron_barrier_ev": 2.68, "hole_barrier_ev": 2.147, "percent_with_a_gap": 100.0}, "partly_crystallised": false, "strongest_bragg_peak_of_the_cations": 0.208, "mean_atom_of_the_channel_faces": {"bonds_to_insulator_anions": 2.25, "bonds_to_insulator_cations": 0.25, "bonds_along_the_face": 0.0, "share_with_under_four_bonds": 0.0}, "largest_force_left_ev_angstrom": 0.034, "quench_ps": 13.8, "structure_from_learned_potential": {"lattice_angstrom": [[11.81, 0.0, 0.0], [0.0, 11.81, 0.0], [0.0, 0.0, 33.96]], "sites_fractional": [["In", 0.9869, 0.98, 0.4262], ["In", 0.268, 0.2794, 0.4331], ["In", 0.0179, 0.5199, 0.4371], ["In", 0.2363, 0.7394, 0.4384], ["In", 0.5257, 0.0182, 0.4377], ["In", 0.7442, 0.2445, 0.431], ["In", 0.5068, 0.5204, 0.4416], ["In", 0.742, 0.748, 0.4247], ["P", 0.1274, 0.386, 0.3912], ["P", 0.3821, 0.1291, 0.3953], ["P", 0.1313, 0.8688, 0.3895], ["P", 0.3775, 0.6287, 0.3936], ["P", 0.6219, 0.384, 0.3945], ["P", 0.879, 0.1304, 0.3892], ["P", 0.6186, 0.8835, 0.3883], ["P", 0.8792, 0.6195, 0.3903], ["In", 0.0071, 0.2574, 0.3476], ["In", 0.2558, 0.0048, 0.3493], ["In", 0.0001, 0.7482, 0.3468], ["In", 0.2557, 0.5056, 0.348], ["In", 0.502, 0.2529, 0.3489], ["In", 0.7512, 0.0026, 0.3464], ["In", 0.4965, 0.7497, 0.3476], ["In", 0.7496, 0.4983, 0.3479], ["P", 0.125, 0.125, 0.3043], ["P", 0.375, 0.375, 0.3043], ["P", 0.125, 0.625, 0.3043], ["P", 0.375, 0.875, 0.3043], ["P", 0.625, 0.125, 0.3043], ["P", 0.875, 0.375, 0.3043], ["P", 0.625, 0.625, 0.3043], ["P", 0.875, 0.875, 0.3043], ["In", 0.0, 0.0, 0.2608], ["In", 0.25, 0.25, 0.2608], ["In", 0.0, 0.5, 0.2608], ["In", 0.25, 0.75, 0.2608], ["In", 0.5, 0.0, 0.2608], ["In", 0.75, 0.25, 0.2608], ["In", 0.5, 0.5, 0.2608], ["In", 0.75, 0.75, 0.2608], ["P", 0.125, 0.375, 0.2173], ["P", 0.375, 0.125, 0.2173], ["P", 0.125, 0.875, 0.2173], ["P", 0.375, 0.625, 0.2173], ["P", 0.625, 0.375, 0.2173], ["P", 0.875, 0.125, 0.2173], ["P", 0.625, 0.875, 0.2173], ["P", 0.875, 0.625, 0.2173], ["In", 0.0, 0.25, 0.1739], ["In", 0.25, 0.0, 0.1739], ["In", 0.0, 0.75, 0.1739], ["In", 0.25, 0.5, 0.1739], ["In", 0.5, 0.25, 0.1739], ["In", 0.75, 0.0, 0.1739], ["In", 0.5, 0.75, 0.1739], ["In", 0.75, 0.5, 0.1739], ["P", 0.125, 0.125, 0.1304], ["P", 0.375, 0.375, 0.1304], ["P", 0.125, 0.625, 0.1304], ["P", 0.375, 0.875, 0.1304], ["P", 0.625, 0.125, 0.1304], ["P", 0.875, 0.375, 0.1304], ["P", 0.625, 0.625, 0.1304], ["P", 0.875, 0.875, 0.1304], ["In", 0.9987, 0.006, 0.0855], ["In", 0.2549, 0.241, 0.0867], ["In", 0.0062, 0.4927, 0.0875], ["In", 0.2546, 0.7465, 0.0875], ["In", 0.5064, 0.9919, 0.0861], ["In", 0.7615, 0.2422, 0.0843], ["In", 0.5043, 0.4977, 0.0873], ["In", 0.7375, 0.7626, 0.0885], ["P", 0.1338, 0.371, 0.0442], ["P", 0.3647, 0.098, 0.0445], ["P", 0.1307, 0.8751, 0.0448], ["P", 0.3859, 0.6304, 0.0434], ["P", 0.6327, 0.3725, 0.0422], ["P", 0.8895, 0.1263, 0.0348], ["P", 0.6433, 0.8924, 0.0386], ["P", 0.865, 0.6246, 0.0526], ["In", 0.0386, 0.2419, 0.992], ["In", 0.2347, 0.9692, 0.9877], ["In", 0.9727, 0.766, 0.0145], ["In", 0.2889, 0.4768, 0.005], ["In", 0.4979, 0.2341, 0.0122], ["In", 0.7845, 0.0161, 0.9762], ["In", 0.5149, 0.7582, 0.0002], ["In", 0.7466, 0.5222, 0.0033], ["O", 0.6325, 0.6148, 0.7489], ["Ba", 0.9262, 0.8686, 0.8177], ["O", 0.7733, 0.2835, 0.4906], ["Hf", 0.6782, 0.8264, 0.8888], ["O", 0.4412, 0.7606, 0.6384], ["O", 0.7574, 0.2816, 0.7563], ["O", 0.3307, 0.0481, 0.9129], ["O", 0.1692, 0.4206, 0.6075], ["O", 0.0561, 0.2103, 0.6345], ["Hf", 0.3581, 0.8822, 0.5105], ["O", 0.0893, 0.8239, 0.8711], ["Hf", 0.4131, 0.3798, 0.5196], ["O", 0.3962, 0.0176, 0.6178], ["O", 0.6424, 0.6443, 0.4596], ["O", 0.8977, 0.4544, 0.886], ["O", 0.5207, 0.7381, 0.9121], ["O", 0.3489, 0.0273, 0.7985], ["Hf", 0.3221, 0.2072, 0.943], ["O", 0.1775, 0.1585, 0.7409], ["Hf", 0.0813, 0.8947, 0.5791], ["Hf", 0.82, 0.3168, 0.9195], ["Hf", 0.2942, 0.4954, 0.914], ["O", 0.4603, 0.8537, 0.5599], ["O", 0.5107, 0.9382, 0.4911], ["O", 0.6556, 0.931, 0.9411], ["O", 0.239, 0.836, 0.5566], ["O", 0.5643, 0.0851, 0.564], ["O", 0.6549, 0.4849, 0.6242], ["O", 0.6868, 0.9008, 0.603], ["O", 0.3575, 0.3172, 0.9861], ["O", 0.3336, 0.8623, 0.8562], ["Hf", 0.9635, 0.5372, 0.774], ["O", 0.3183, 0.0523, 0.5355], ["O", 0.6395, 0.4398, 0.8197], ["O", 0.1917, 0.886, 0.6301], ["O", 0.4842, 0.3192, 0.5843], ["O", 0.3523, 0.4993, 0.5583], ["O", 0.2595, 0.6785, 0.7493], ["Hf", 0.3993, 0.1513, 0.5743], ["O", 0.3005, 0.3223, 0.902], ["Ba", 0.1959, 0.0799, 0.6703], ["O", 0.0596, 0.7225, 0.6001], ["O", 0.7261, 0.2758, 0.566], ["O", 0.9515, 0.7015, 0.7467], ["O", 0.5417, 0.4954, 0.5043], ["O", 0.1802, 0.1437, 0.9679], ["O", 0.7236, 0.8002, 0.5218], ["O", 0.6274, 0.6278, 0.9752], ["O", 0.0788, 0.6573, 0.8026], ["O", 0.1001, 0.445, 0.8066], ["Ba", 0.5845, 0.9175, 0.6675], ["Hf", 0.2101, 0.9451, 0.885], ["O", 0.1352, 0.9086, 0.9381], ["Hf", 0.05, 0.7918, 0.6565], ["O", 0.0869, 0.8905, 0.7028], ["O", 0.5467, 0.2522, 0.6603], ["O", 0.7486, 0.825, 0.7475], ["O", 0.9825, 0.6528, 0.893], ["Hf", 0.1296, 0.6539, 0.8623], ["Ba", 0.0877, 0.2852, 0.8665], ["Hf", 0.1903, 0.0639, 0.7923], ["Hf", 0.1494, 0.3111, 0.7669], ["O", 0.5511, 0.8812, 0.7691], ["O", 0.1313, 0.4963, 0.8867], ["O", 0.0045, 0.673, 0.9631], ["O", 0.9642, 0.84, 0.5401], ["O", 0.2296, 0.9397, 0.4755], ["Hf", 0.6525, 0.6203, 0.5196], ["Hf", 0.2247, 0.552, 0.7851], ["O", 0.1169, 0.6376, 0.464], ["O", 0.9062, 0.8829, 0.9725], ["O", 0.174, 0.4927, 0.9582], ["Hf", 0.6533, 0.1776, 0.5204], ["Hf", 0.0036, 0.5158, 0.9327], ["Hf", 0.704, 0.4543, 0.7657], ["Hf", 0.9862, 0.8072, 0.9242], ["O", 0.2858, 0.2842, 0.5478], ["O", 0.8457, 0.8521, 0.8948], ["O", 0.4226, 0.5132, 0.6416], ["O", 0.0636, 0.4506, 0.7358], ["O", 0.9801, 0.3099, 0.561], ["Ba", 0.8732, 0.1215, 0.6078], ["O", 0.7025, 0.8626, 0.8301], ["O", 0.8342, 0.2508, 0.8627], ["Hf", 0.7634, 0.5115, 0.8549], ["Hf", 0.4738, 0.9345, 0.8201], ["O", 0.2938, 0.228, 0.6173], ["O", 0.1259, 0.9087, 0.78], ["O", 0.7848, 0.6322, 0.8089], ["Hf", 0.4033, 0.704, 0.8692], ["Hf", 0.3407, 0.404, 0.6062], ["O", 0.2997, 0.4166, 0.7613], ["O", 0.9951, 0.0177, 0.4865], ["Hf", 0.6367, 0.3253, 0.6161], ["O", 0.7844, 0.5337, 0.5365], ["O", 0.6569, 0.6914, 0.6692], ["Hf", 0.8588, 0.915, 0.505], ["O", 0.6766, 0.431, 0.9065], ["Hf", 0.8513, 0.2329, 0.8044], ["O", 0.4049, 0.8906, 0.9713], ["Hf", 0.1129, 0.7698, 0.7425], ["Hf", 0.6164, 0.9197, 0.5523], ["Hf", 0.6813, 0.0019, 0.77], ["O", 0.8924, 0.7167, 0.6672], ["O", 0.0972, 0.0704, 0.5629], ["O", 0.7537, 0.0297, 0.5294], ["O", 0.5055, 0.7447, 0.8239], ["O", 0.5985, 0.6652, 0.5732], ["Hf", 0.4922, 0.9861, 0.9331], ["O", 0.3395, 0.7307, 0.4875], ["Hf", 0.8638, 0.3831, 0.5264], ["Ba", 0.0231, 0.4874, 0.6637], ["O", 0.5388, 0.9466, 0.8769], ["Ba", 0.1736, 0.6185, 0.5377], ["O", 0.1177, 0.6707, 0.6886], ["O", 0.4457, 0.538, 0.8809], ["O", 0.9681, 0.9244, 0.6214], ["O", 0.5831, 0.3822, 0.7313], ["Ba", 0.4514, 0.2728, 0.8116], ["O", 0.9621, 0.4431, 0.4869], ["O", 0.7626, 0.2706, 0.6569], ["O", 0.8328, 0.525, 0.7292], ["O", 0.6471, 0.1252, 0.4607], ["O", 0.8226, 0.0656, 0.7934], ["O", 0.1717, 0.2, 0.4737], ["O", 0.9942, 0.3151, 0.9375], ["O", 0.2376, 0.2369, 0.8104], ["O", 0.4966, 0.2347, 0.5136], ["Hf", 0.7908, 0.6875, 0.7124], ["O", 0.8557, 0.46, 0.9619], ["O", 0.858, 0.4265, 0.8026], ["O", 0.0122, 0.2279, 0.7926], ["O", 0.7818, 0.1759, 0.9474], ["Ba", 0.4378, 0.553, 0.7163], ["O", 0.136, 0.0539, 0.8502], ["O", 0.8557, 0.8673, 0.449], ["Hf", 0.5693, 0.5626, 0.923], ["Hf", 0.1612, 0.0681, 0.5051], ["O", 0.3642, 0.4015, 0.4637], ["O", 0.487, 0.1456, 0.9547], ["Hf", 0.6612, 0.2465, 0.7031], ["O", 0.2597, 0.6732, 0.903], ["O", 0.4183, 0.5204, 0.9544], ["Hf", 0.5536, 0.6239, 0.6271], ["Hf", 0.3469, 0.8636, 0.6058], ["O", 0.2887, 0.61, 0.8328], ["O", 0.6949, 0.6481, 0.8841], ["Hf", 0.1281, 0.2623, 0.5871], ["Ba", 0.8268, 0.7296, 0.5946], ["O", 0.5726, 0.0766, 0.8054], ["Hf", 0.6503, 0.7371, 0.7912], ["O", 0.6575, 0.0802, 0.7185]]}, "structure_after_r2scan": {"lattice_angstrom": [[11.81, 0.0, 0.0], [0.0, 11.81, 0.0], [0.0, 0.0, 33.96]], "sites_fractional": [["In", 0.9852, 0.9767, 0.4284], ["In", 0.262, 0.2788, 0.4332], ["In", 0.0115, 0.5153, 0.4374], ["In", 0.2329, 0.7294, 0.4369], ["In", 0.5202, 0.0181, 0.438], ["In", 0.7413, 0.2416, 0.4321], ["In", 0.5052, 0.516, 0.4417], ["In", 0.7382, 0.7469, 0.4252], ["P", 0.1229, 0.385, 0.3908], ["P", 0.3774, 0.1291, 0.3956], ["P", 0.1291, 0.8676, 0.3906], ["P", 0.3774, 0.625, 0.3933], ["P", 0.621, 0.3819, 0.3948], ["P", 0.878, 0.128, 0.3906], ["P", 0.6158, 0.8838, 0.3888], ["P", 0.8761, 0.6197, 0.3906], ["In", 0.0042, 0.2544, 0.3476], ["In", 0.2535, 0.0031, 0.3494], ["In", 0.9991, 0.7475, 0.3472], ["In", 0.2536, 0.5034, 0.3479], ["In", 0.5004, 0.2514, 0.3493], ["In", 0.7506, 0.0018, 0.347], ["In", 0.4959, 0.7488, 0.3477], ["In", 0.7482, 0.4972, 0.348], ["P", 0.125, 0.125, 0.3043], ["P", 0.375, 0.375, 0.3043], ["P", 0.125, 0.625, 0.3043], ["P", 0.375, 0.875, 0.3043], ["P", 0.625, 0.125, 0.3043], ["P", 0.875, 0.375, 0.3043], ["P", 0.625, 0.625, 0.3043], ["P", 0.875, 0.875, 0.3043], ["In", 0.0, 0.0, 0.2608], ["In", 0.25, 0.25, 0.2608], ["In", 0.0, 0.5, 0.2608], ["In", 0.25, 0.75, 0.2608], ["In", 0.5, 0.0, 0.2608], ["In", 0.75, 0.25, 0.2608], ["In", 0.5, 0.5, 0.2608], ["In", 0.75, 0.75, 0.2608], ["P", 0.125, 0.375, 0.2173], ["P", 0.375, 0.125, 0.2173], ["P", 0.125, 0.875, 0.2173], ["P", 0.375, 0.625, 0.2173], ["P", 0.625, 0.375, 0.2173], ["P", 0.875, 0.125, 0.2173], ["P", 0.625, 0.875, 0.2173], ["P", 0.875, 0.625, 0.2173], ["In", 0.0, 0.25, 0.1739], ["In", 0.25, 0.0, 0.1739], ["In", 0.0, 0.75, 0.1739], ["In", 0.25, 0.5, 0.1739], ["In", 0.5, 0.25, 0.1739], ["In", 0.75, 0.0, 0.1739], ["In", 0.5, 0.75, 0.1739], ["In", 0.75, 0.5, 0.1739], ["P", 0.125, 0.125, 0.1304], ["P", 0.375, 0.375, 0.1304], ["P", 0.125, 0.625, 0.1304], ["P", 0.375, 0.875, 0.1304], ["P", 0.625, 0.125, 0.1304], ["P", 0.875, 0.375, 0.1304], ["P", 0.625, 0.625, 0.1304], ["P", 0.875, 0.875, 0.1304], ["In", 0.9968, 0.0073, 0.0854], ["In", 0.2526, 0.2425, 0.0861], ["In", 0.005, 0.4935, 0.0876], ["In", 0.2532, 0.7477, 0.0875], ["In", 0.5048, 0.9929, 0.0856], ["In", 0.7594, 0.2434, 0.0842], ["In", 0.5018, 0.4995, 0.0868], ["In", 0.7357, 0.7642, 0.0882], ["P", 0.129, 0.3714, 0.0437], ["P", 0.359, 0.0954, 0.0443], ["P", 0.1261, 0.8741, 0.0448], ["P", 0.3822, 0.6316, 0.0429], ["P", 0.6273, 0.3706, 0.0418], ["P", 0.8838, 0.1254, 0.035], ["P", 0.6388, 0.8913, 0.0372], ["P", 0.8607, 0.6224, 0.0529], ["In", 0.0299, 0.2424, 0.9924], ["In", 0.2256, 0.9701, 0.9873], ["In", 0.9669, 0.7649, 0.0148], ["In", 0.2831, 0.4775, 0.0043], ["In", 0.4908, 0.2323, 0.0114], ["In", 0.7724, 0.0122, 0.9778], ["In", 0.5071, 0.7588, 0.9983], ["In", 0.7401, 0.5217, 0.0038], ["O", 0.6142, 0.612, 0.7494], ["Ba", 0.9122, 0.8696, 0.8182], ["O", 0.7628, 0.2859, 0.4916], ["Hf", 0.6655, 0.8239, 0.8888], ["O", 0.4302, 0.763, 0.6379], ["O", 0.7474, 0.2836, 0.7559], ["O", 0.3181, 0.0473, 0.9132], ["O", 0.1561, 0.4253, 0.6075], ["O", 0.041, 0.2215, 0.6358], ["Hf", 0.3435, 0.8886, 0.5103], ["O", 0.0761, 0.8238, 0.8712], ["Hf", 0.4028, 0.3826, 0.5196], ["O", 0.3835, 0.0194, 0.6188], ["O", 0.637, 0.6433, 0.4597], ["O", 0.886, 0.4538, 0.8868], ["O", 0.5078, 0.7356, 0.9142], ["O", 0.3329, 0.0242, 0.7976], ["Hf", 0.3118, 0.2069, 0.9434], ["O", 0.1623, 0.1551, 0.7403], ["Hf", 0.0691, 0.899, 0.5804], ["Hf", 0.8106, 0.313, 0.9203], ["Hf", 0.2814, 0.4942, 0.9132], ["O", 0.4471, 0.8571, 0.5596], ["O", 0.4987, 0.9425, 0.4919], ["O", 0.6432, 0.9284, 0.9412], ["O", 0.2254, 0.8416, 0.5564], ["O", 0.5525, 0.0869, 0.5648], ["O", 0.6449, 0.4874, 0.6256], ["O", 0.6734, 0.9015, 0.603], ["O", 0.3495, 0.3152, 0.9866], ["O", 0.319, 0.8606, 0.8568], ["Hf", 0.951, 0.5312, 0.7732], ["O", 0.3057, 0.0578, 0.5367], ["O", 0.6278, 0.4306, 0.8214], ["O", 0.1811, 0.8818, 0.6306], ["O", 0.472, 0.3209, 0.5856], ["O", 0.342, 0.5029, 0.5581], ["O", 0.2471, 0.6761, 0.7499], ["Hf", 0.3883, 0.1542, 0.5753], ["O", 0.2875, 0.3214, 0.9027], ["Ba", 0.1765, 0.0781, 0.6695], ["O", 0.0458, 0.7244, 0.5998], ["O", 0.7129, 0.2785, 0.5671], ["O", 0.9362, 0.7001, 0.7481], ["O", 0.5338, 0.4963, 0.5052], ["O", 0.1712, 0.1445, 0.9689], ["O", 0.7114, 0.8028, 0.5215], ["O", 0.6183, 0.6243, 0.9757], ["O", 0.0685, 0.6525, 0.8024], ["O", 0.0879, 0.4424, 0.8049], ["Ba", 0.5723, 0.9164, 0.668], ["Hf", 0.1966, 0.9458, 0.885], ["O", 0.1229, 0.9098, 0.9383], ["Hf", 0.0392, 0.7866, 0.6567], ["O", 0.0769, 0.8861, 0.7029], ["O", 0.5314, 0.2626, 0.6627], ["O", 0.7329, 0.825, 0.7476], ["O", 0.9709, 0.6521, 0.8932], ["Hf", 0.1167, 0.655, 0.8625], ["Ba", 0.0764, 0.2845, 0.8659], ["Hf", 0.1745, 0.0628, 0.792], ["Hf", 0.1353, 0.3087, 0.7654], ["O", 0.5345, 0.8793, 0.7691], ["O", 0.1199, 0.4958, 0.886], ["O", 0.9953, 0.6724, 0.9632], ["O", 0.9483, 0.8473, 0.5424], ["O", 0.2169, 0.9511, 0.476], ["Hf", 0.6434, 0.6227, 0.5199], ["Hf", 0.2144, 0.5511, 0.7862], ["O", 0.1133, 0.6312, 0.4638], ["O", 0.8957, 0.8805, 0.9733], ["O", 0.1635, 0.4915, 0.9581], ["Hf", 0.642, 0.1805, 0.5213], ["Hf", 0.9933, 0.5149, 0.933], ["Hf", 0.6896, 0.4545, 0.7674], ["Hf", 0.9741, 0.8067, 0.9246], ["O", 0.2743, 0.2897, 0.5488], ["O", 0.8325, 0.8492, 0.8952], ["O", 0.4108, 0.5162, 0.6411], ["O", 0.0409, 0.4381, 0.7341], ["O", 0.9665, 0.3145, 0.5623], ["Ba", 0.8609, 0.1248, 0.6076], ["O", 0.6904, 0.8587, 0.83], ["O", 0.8253, 0.2491, 0.8632], ["Hf", 0.7496, 0.5077, 0.8561], ["Hf", 0.4577, 0.9328, 0.8199], ["O", 0.2794, 0.2307, 0.6178], ["O", 0.1091, 0.907, 0.7803], ["O", 0.7627, 0.6252, 0.809], ["Hf", 0.3915, 0.7041, 0.8707], ["Hf", 0.3274, 0.4071, 0.6058], ["O", 0.2838, 0.4152, 0.7601], ["O", 0.9838, 0.0221, 0.4882], ["Hf", 0.6236, 0.3284, 0.6177], ["O", 0.7752, 0.5382, 0.5381], ["O", 0.6434, 0.693, 0.6697], ["Hf", 0.8466, 0.9184, 0.5055], ["O", 0.6665, 0.4283, 0.9084], ["Hf", 0.8387, 0.2319, 0.8043], ["O", 0.395, 0.8916, 0.9714], ["Hf", 0.0994, 0.7664, 0.7429], ["Hf", 0.6034, 0.9218, 0.5521], ["Hf", 0.6669, 0.9992, 0.7702], ["O", 0.8787, 0.7164, 0.6676], ["O", 0.0857, 0.0764, 0.565], ["O", 0.7415, 0.0327, 0.5299], ["O", 0.4924, 0.7437, 0.825], ["O", 0.5869, 0.6668, 0.5733], ["Hf", 0.4813, 0.9859, 0.9327], ["O", 0.3276, 0.7366, 0.4876], ["Hf", 0.8518, 0.3865, 0.5272], ["Ba", 0.0008, 0.4758, 0.6626], ["O", 0.5248, 0.9417, 0.8768], ["Ba", 0.1632, 0.6224, 0.538], ["O", 0.1001, 0.6645, 0.6895], ["O", 0.4342, 0.5379, 0.8817], ["O", 0.9607, 0.9295, 0.6238], ["O", 0.5641, 0.3766, 0.736], ["Ba", 0.4399, 0.2709, 0.8062], ["O", 0.9504, 0.4447, 0.4877], ["O", 0.7483, 0.2684, 0.6577], ["O", 0.8167, 0.5245, 0.7296], ["O", 0.6384, 0.127, 0.4617], ["O", 0.8069, 0.0656, 0.7935], ["O", 0.1609, 0.2072, 0.4745], ["O", 0.9842, 0.3116, 0.9374], ["O", 0.2239, 0.2353, 0.8092], ["O", 0.4849, 0.2367, 0.5147], ["Hf", 0.7782, 0.687, 0.7127], ["O", 0.849, 0.4576, 0.9628], ["O", 0.8458, 0.4252, 0.8032], ["O", 0.9988, 0.2244, 0.7928], ["O", 0.7719, 0.1729, 0.9488], ["Ba", 0.4231, 0.5445, 0.7156], ["O", 0.1225, 0.0538, 0.8503], ["O", 0.8515, 0.8658, 0.45], ["Hf", 0.5576, 0.5593, 0.9241], ["Hf", 0.1491, 0.076, 0.5062], ["O", 0.3583, 0.4017, 0.4632], ["O", 0.4783, 0.1456, 0.9538], ["Hf", 0.6474, 0.247, 0.7045], ["O", 0.2467, 0.673, 0.9033], ["O", 0.405, 0.5196, 0.9548], ["Hf", 0.5413, 0.6265, 0.6272], ["Hf", 0.3357, 0.866, 0.6056], ["O", 0.2785, 0.6074, 0.834], ["O", 0.6815, 0.6452, 0.8851], ["Hf", 0.1157, 0.2658, 0.5878], ["Ba", 0.8146, 0.7309, 0.5946], ["O", 0.558, 0.0722, 0.8061], ["Hf", 0.6335, 0.7358, 0.7908], ["O", 0.6395, 0.0815, 0.7197]]}, "definitions": "The barrier for holes is the channel's valence edge less the insulator's, and that for electrons is the insulator's conduction edge less the channel's. By our own rule, the glass's valence edge passes over one filled level for every 20 anions, which in oxides usually puts it 0.2 to 0.7 eV under the highest, and with nitrogen can put it further. Its conduction edge passes over up to as many empty levels that are spread over fewer than ten atoms.", "run_times": ["r²SCAN and HSE06 on the channel's crystal in our DFT code (8 atoms): 28 s on 16 vCPUs (AMD EPYC).", "melt, quench and vibrations of the glass with PET-MAD, 6 runs (98 atoms): 853 to 956 s each on 4 vCPUs (Intel Xeon).", "r²SCAN relaxation of the glass in our DFT code, 6 runs (98 atoms): 169 to 1,075 s each on 16 vCPUs (AMD EPYC, Intel Xeon).", "levels of the glass in our DFT code, once with HSE06 and twice with dielectric-dependent PBE0, 6 runs (98 atoms): 490 to 875 s each on 16 vCPUs (AMD EPYC, Intel Xeon).", "melt and quench of the insulator on the channel with PET-MAD, 10 runs (240 atoms): 676 to 1,256 s each on 16 vCPUs (AMD EPYC, Intel Xeon).", "r²SCAN relaxation of the stack in our DFT code, 10 runs (240 atoms): 362 to 948 s each on 16 vCPUs (AMD EPYC, Intel Xeon)."]}